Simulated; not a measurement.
{"formula": "Bi2MnTe4", "space_group": "R-3m", "property": "magnetic ordering temperature, exchange couplings and magnons", "method": {"name": "r²SCAN+rVV10 fit to collinear orders' energies, with a classical Monte Carlo", "program": "The DFT code and UppASD 6.0.2", "known_error": "On insulators in our tests, it came within a quarter of the measured ordering temperature for 8 of 17, and was mostly too high."}, "notes": ["The couplings are from the energies of collinear orders, with the relaxed crystal held. 14 runs were made, in cells of up to 28 atoms. The k-meshes have 20 to 49 points.", "The Curie–Weiss temperature is much rougher than an ordering temperature, and can have the wrong sign where couplings compete.", "With the same couplings, quantum spins S would have mean-field and Curie–Weiss temperatures (S + 1)/S times as large as these classical ones.", "For Cr, Mn, Fe and Ni, r²SCAN's couplings are about 1.2 to 2.2 times too strong (judging by Alaei et al., arXiv:2504.15764). Classical spins order too low, which partly hides that in the temperature.", "The values leave out spin–orbit coupling.", "The remaining notes are on the crystal's structure and ground state.", "Without spin–orbit coupling, the gap in r²SCAN+rVV10 of a compound of Pb, Bi or Po can be far wider than the real one, as it is in PbTe and Bi₂Te₃.", "With spin–orbit coupling a gap in r²SCAN+rVV10 is usually too narrow, so it needn't be nearer the real one than the gap without.", "r²SCAN+rVV10 can choose the wrong magnetic order, or give one to a crystal that really has none."], "caution": "Some of these results are doubtful; see the notes after them.", "structure": {"cell": {"a": 4.311, "c": 41.716}, "sites": [["Bi", "6c", 0, 0, 0.4217], ["Mn", "3a", 0, 0, 0], ["Te", "6c", 0, 0, 0.1299], ["Te", "6c", 0, 0, 0.2963]], "relaxed_in": "r²SCAN+rVV10", "starting_structure": "a measured one from the Crystallography Open Database"}, "values": {"neel_temperature_K": null}, "measured": ["The measured magnetic order is antiferromagnetic, in an A-type pattern, by neutron diffraction, on a powder, at low temperature (quoted by Yan et al., arXiv:1908.02332, 2019).", "The measured Néel temperature is 24.5 K, from the magnetic susceptibility, on a single crystal (Jiao et al., arXiv:2002.07390, 2020).", "The measured top of the magnon band is about 3.5 meV, at 7.8 K, by inelastic neutron scattering, on a powder (Yan et al., arXiv:1908.02332, 2019).", "A real order can be non-collinear, or repeat over a longer distance than any of the few arrangements that are calculated.", "A measured magnon band includes the anisotropy, and may be that of a non-collinear order."], "ground_state": {"method": "r²SCAN+rVV10", "program": "dft", "energy_above_hull_meV_per_atom": 9, "magnetic_order": "antiferromagnetic"}, "notes_on_the_results": {"notes": ["The fit is too poor for any of the figures below to be given as a value. Such a misfit comes from couplings of more than two spins, from orbitals that are filled differently in different orders, or from longer couplings than could be fitted.", "They are fitted to E = −Σ J e·e over pairs of unit vectors, so a positive J favours parallel spins. There are 4 couplings, out to 14.1 Å, which take in those of longer bonds. Of the couplings, 2 are too small to tell from none, and taken as none. The fit misses the energies by 0.68 meV per spin, where those energies span 5.0 meV per spin. The spins are Mn 5.0 μB, by the orders' net moments.", "The chief couplings in meV, each with the first atom's number of such neighbours and how their spins lie: Mn–Mn +0.81 (6 at 4.31 Å, parallel), −0.31 (6 at 14.13 Å, opposed).", "All of one atom's couplings add up to: Mn +6.72 meV. In such a sum each counts as positive where it favours this order. In the model, parallel spins lie 1.9 meV per spin above this order, with the structure held.", "In the model this order is stable against every small turn, so no spiral, canting or other order lies lower.", "In a classical Monte Carlo (UppASD) it orders at 20 K, against 26 K in mean field. The order's stiffness depends on distant couplings, which stand in for all longer ones, so the Monte Carlo's figure is rough. The Curie–Weiss temperature is +11 K.", "Magnons, by UppASD's linear spin-wave theory without anisotropy: their band is 3.7 meV wide, and long waves travel at 1.6 km/s in the fastest direction and 0.59 in the slowest. But the long waves depend too much on distant couplings for that to be given as a value."]}, "run_times": {"this_property": ["r²SCAN+rVV10 single point, 2 runs (14 atoms, 49 k-points, spin-polarised): 33 to 44 s each on 4 vCPUs (AMD EPYC).", "r²SCAN+rVV10 single point, 12 runs (spin-polarised): from 17 s (14 atoms, 40 k-points) to 2.4 min (28 atoms, 40 k-points) on 16 vCPUs, summing to 11 min.", "UppASD, classical Heisenberg Monte Carlo temperature scan with the model's ground state and spin waves (2 spins and 12 couplings per cell, supercells of some thousands of spins): 27 s on 16 vCPUs (AMD EPYC).", "Together these used 3.3 vCPU-hours."]}}